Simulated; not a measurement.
{"formula": "PtP4F12", "space_group": "I-43m", "property": "spin–orbit splittings at the band edges", "method": {"name": "r²SCAN with spin–orbit coupling", "program": "dft", "known_error": "In our tests on 11 semiconductors with no atom heavier than tellurium, r²SCAN's split-off energies were typically 5% under the measured ones (in Carrier and Wei, arXiv:cond-mat/0403409), while its gaps are usually too narrow, and its spin splittings have had only one test against measurement (Sakano et al., arXiv:1205.3005)."}, "notes": ["The bands, and so the gap, were made self-consistent with spin–orbit coupling, with no atom moved.", "Coordinates of k are in the reciprocal axes of the conventional cell.", "The remaining notes are on the crystal's structure and ground state.", "In a crystal of molecules, the gap in r²SCAN+rVV10 was typically 35 to 45% narrower than by G₀W₀ in our tests."], "structure": {"cell": {"a": 8.026}, "sites": [["Pt", "2a", 0, 0, 0], ["P", "8c", 0.1598, 0.1598, 0.1598], ["F", "24g", 0.1457, 0.1457, 0.353]], "relaxed_in": "r²SCAN+rVV10", "starting_structure": "a calculated one from the Materials Project"}, "values": {"r²SCAN_gap_without_the_coupling_eV": 5.55, "r²SCAN_gap_with_the_coupling_eV": 5.48, "valence_top_at": "near k = (0.04, 0.04, 0.04)", "conduction_bottom_at": "N", "valence_spin_splitting_meV": 2, "conduction_spin_splitting_meV": 0, "conduction_spin_splitting_coefficient_α_eV_Å": "under 0.05"}, "ground_state": {"method": "r²SCAN+rVV10", "program": "dft", "energy_above_hull_meV_per_atom": 18, "magnetic_order": "none"}, "notes_on_the_results": {"notes": ["Without the coupling, neither edge is a threefold level that lies clear of the other bands, so no split-off energy is given.", "Spins at the valence edge: the band's two branches lie 2.1 meV apart. The edge lies 0.057 Å⁻¹ from Γ, where time reversal makes them meet, and under 1 meV higher than the band there. At Γ the level is fourfold, or nearly, so no one linear coefficient describes it.", "Spins at the conduction edge: the band's two branches lie within 1 meV of each other. Near N they have no splitting that is linear in k, or one with a coefficient under 0.05 eV Å. The fit gives about 0.032, which is too small to be resolved here."]}, "run_times": {"this_property": ["r²SCAN single point, 2 runs (17 atoms): 6 s (32 k-points) and 10 s (6×6×6 k-mesh) on 4 vCPUs (AMD EPYC).", "r²SCAN single point with band energies, 2 runs (17 atoms, 32 k-points): 9 s (bands at 11 k-points) and 12 s (bands at 19 k-points) on 4 vCPUs (AMD EPYC).", "r²SCAN+SOC single point with band energies (17 atoms, 32 k-points, with a search for the band edges over many further k-points): 26 s on 16 vCPUs (AMD EPYC).", "Together these used 9.4 vCPU-minutes."]}}